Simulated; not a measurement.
{"formula": "LiInZrSe3", "space_group": "Cmcm", "property": "relaxed structure and formation energy", "method": {"name": "r²SCAN", "program": "dft", "known_error": "On layered and molecular crystals in our tests, it missed measured formation enthalpies by 0.09 eV per atom on average, and without dispersion forces made volumes 4% too large. Its competing phases and elements may have used any of our builds. Put on one zero, their energies agreed within 0.13 meV per atom in nine of ten, but about one magnetic run in fifty ended in another state."}, "notes": ["The hull is built from a list of measured and predicted phases of these elements, in the same method. Most of those were relaxed by a learned potential and then loosely by DFT, which in a few left the potential's cell as it was.", "In our tests the cohesive energies of 22 transition metals missed by 0.4 eV per atom on average, and a compound carries its elements' errors in proportion.", "A label such as Se1 counts that element's sites, in the structure's order.", "Our list of phases has no other structure of this formula, so none was compared."], "values": {"formation_energy_eV_per_atom": -1.217, "energy_above_hull_meV_per_atom": 65, "cohesive_energy_eV_per_atom": 4.09, "band_gap_eV": 0.78, "gap_is_direct": false, "least_direct_gap_eV": 1.18, "density_g_per_cm3": 5.05, "volume_Å3_per_atom": 24.68, "magnetic_order": "none", "dimensions_of_bonding": 2, "is_polar": false, "nearest_neighbours_Å": {"Li–Se": 2.48, "Zr–Se": 2.7, "In–Se": 3.01}, "neighbours": {"Li": "4 Se (2 at 2.48 and 2 at 2.55 Å) [LiSe₄, with angles of 99, 103 and 140°]", "In": "4 Se (2 at 3.01 and 2 at 3.20 Å) [InSe₄, all to one side, with angles of 75, 80 and 140°; 4 more Se at 3.84 Å]", "Zr": "6 Se (4 at 2.70 and 2 at 2.75 Å) [ZrSe₆ octahedron]", "Se1": "2 Li at 2.55 Å, 2 Zr at 2.75 Å and 2 In at 3.01 Å", "Se2": "1 Li at 2.48 Å, 2 Zr at 2.70 Å and 1 In at 3.20 Å"}, "shortest_distances_of_other_pairs_Å": {"Li–Zr": 3.45, "Li–In": 3.74, "Li–Li": 3.87, "In–In": 3.87, "Zr–Zr": 3.87}, "lowest_mixture_of_other_formulas": [{"formula": "LiZr2Se4", "space_group": "C2/m", "share_of_atoms": 0.389, "formation_energy_eV_per_atom": -1.585, "structure_is_by_analogy": true}, {"formula": "Li2ZrSe3", "space_group": "C2/m", "share_of_atoms": 0.333, "formation_energy_eV_per_atom": -1.541, "structure_is_by_analogy": true}, {"formula": "InSe", "space_group": "P6_3/mmc", "share_of_atoms": 0.222, "formation_energy_eV_per_atom": -0.682, "structure_is_from": "the Materials Project"}, {"formula": "In", "share_of_atoms": 0.056}], "energy_above_that_mixture_meV_per_atom": 65}, "structure": {"cell": {"a": 3.874, "b": 14.317, "c": 10.68}, "sites": [["Li", "4c", 0, 0.4298, 0.25], ["In", "4c", 0, 0.7062, 0.25], ["Zr", "4a", 0, 0, 0], ["Se", "4c", 0, 0.0451, 0.25], ["Se", "8f", 0, 0.3706, 0.0316]], "relaxed_in": "r²SCAN", "before_relaxation": {"source": "a calculated one from the Open Quantum Materials Database", "space_group": "Cmcm", "cell": {"a": 3.902, "b": 14.214, "c": 10.517}, "sites": [["Li", "4c", 0, 0.4481, 0.25], ["In", "4c", 0, 0.7282, 0.25], ["Zr", "4a", 0, 0, 0], ["Se", "4c", 0, 0.0581, 0.25], ["Se", "8f", 0, 0.3694, 0.0399]]}}, "notes_on_the_results": {"notes": ["DFT reaches this structure both by itself and after a learned potential has taken the relaxation's first steps. No distortion of lower symmetry was looked for, except any that an order of spins or orbitals brings, so the crystal may be unstable against one.", "Through its 4 Se, Li shares edges with 1 In and 4 Zr, and corners with 2 Li (Li–Se–Li 99°) and 4 In. Through its 4 Se, In shares edges with 1 Li and 4 Zr, and corners with 4 Li and 2 In (In–Se–In 80°). Through its 6 Se, Zr shares edges with 4 Li, 4 In and 2 Zr, and corners with 2 Zr (Zr–Se–Zr 153°).", "The strongest bonds, judged by their lengths, form layers, and the shortest contact between those is Li–In at 3.74 Å.", "The formation energy is relative to bcc Li, tetragonal In, ω-Zr (lower in r²SCAN than its usual form) and trigonal Se.", "No moments survive from a start with parallel spins.", "The band gap is indirect, from a point near k = (0.11, 1, 0) to the zone-boundary point k = (0.5, 0.5, 0). The least direct gap lies at the zone-boundary point k = (0.5, 0.5, 0). Here k is in the reciprocal axes of the conventional cell.", "At its size, the gap in r²SCAN is typically 20 to 40% too narrow, by our tests, and can be under half the real one."]}, "run_times": {"relaxation_and_ground_state": ["The learned potential PET-MAD, first guess at the structure, which DFT may not use (12 atoms): 8 s on 4 vCPUs (AMD EPYC).", "r²SCAN single point, 4 runs (12 atoms): from 23 s (48 k-points, spin-polarised) to 34 s (192 k-points) on 4 vCPUs (Intel Xeon), summing to 1.9 min.", "r²SCAN relaxation, 2 runs (12 atoms): 18 s (144 k-points, 2 steps) and 23 s (80 k-points, 8 steps) on 16 vCPUs (Intel Xeon).", "r²SCAN relaxation, 2 runs (12 atoms, 48 k-points): 19 s (5 steps) and 27 s (6 steps) on 4 vCPUs (Intel Xeon).", "r²SCAN single point with band energies (12 atoms, 96 k-points, bands at 99 k-points): 21 s on 16 vCPUs (Intel Xeon).", "r²SCAN single point with band energies, 2 runs (12 atoms, 96 k-points): 24 s (bands at 17 k-points) and 31 s (bands at 34 k-points) on 4 vCPUs (Intel Xeon).", "Together these used 31 vCPU-minutes."]}}